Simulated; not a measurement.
{"formula": "Mg2SiO4", "space_group": "Pnma", "property": "the gap in a hybrid made for molecules, with unscreened exchange at long range", "method": {"name": "a long-range corrected hybrid, starting from the crystal as relaxed in r²SCAN", "program": "dft", "settings": {"hybrid": "CAM-B3LYP"}, "run_in": "CAM-B3LYP", "as_run": ["The DFT code calculated the crystal as relaxed in r²SCAN, with no atom moved, in CAM-B3LYP, which has 19% exact exchange at short range and 65% at long range, with parameters fitted to molecules."], "in_general": "CAM-B3LYP (Yanai et al., 2004) and LC-ωPBE (Vydrov and Scuseria, 2006) lack a crystal's screening. Spin–orbit coupling and zero-point motion are left out. Allowing for those, in our tests CAM-B3LYP's gaps were 1 to 3 eV too wide in semiconductors and main-group oxides, and LC-ωPBE's 4 to 5, reaching 5 and 7 with partly filled d shells. CAM-B3LYP was within about 1 eV in alkali halides and alkaline-earth fluorides. The DFT code gives the levels and the moments. Our own scripts find the band edges, taking levels between the k-mesh's points from a like hybrid of shorter range."}, "notes": ["The DFT code calculated the crystal as relaxed in r²SCAN, with no atom moved, in CAM-B3LYP, which has 19% exact exchange at short range and 65% at long range, with parameters fitted to molecules."], "structure": {"cell": {"a": 10.183, "b": 5.974, "c": 4.752}, "sites": [["Mg", "4a", 0, 0, 0], ["Mg", "4c", 0.2233, 0.25, 0.4911], ["Si", "4c", 0.4062, 0.25, 0.9259], ["O", "4c", 0.0535, 0.25, 0.722], ["O", "4c", 0.4084, 0.25, 0.266], ["O", "8d", 0.163, 0.5326, 0.2765]], "relaxed_in": "r²SCAN", "starting_structure": "a measured one from the Crystallography Open Database"}, "values": {"band_gap_by_CAM-B3LYP_in_eV": 10.03}, "notes_on_the_results": {"notes": ["Band gap (CAM-B3LYP): 10.03 eV, direct, at Γ. r²SCAN's own gap is 5.66 eV, and direct."]}, "run_times": {"this_calculation": ["CAM-B3LYP single point (28 atoms, 16 k-points): 24 s on 16 vCPUs (AMD EPYC).", "The DFT code, double-range-separated hybrid single point with band energies (28 atoms, 16 k-points, bands at 4 k-points): 42 s on 16 vCPUs (AMD EPYC).", "Together these used 18 vCPU-minutes."]}}